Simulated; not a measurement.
{"formula": "LaPtAlSi2", "space_group": "I4mm", "property": "plasma frequency and Fermi velocity", "method": {"name": "r²SCAN", "program": "The DFT code and BoltzTraP2 26.3.1", "known_error": "In our tests on 28 metals, its plasma frequencies missed the measured ones by 13% in the median and were mostly too high, most of all in the magnets Fe and FeSn, at 1.7 and 2.6 times the measured."}, "notes": ["BoltzTraP2 interpolated the bands from 180 irreducible k-points. The sums over the Fermi surface are at 300 K, without spin–orbit coupling. The plasma frequency is Drude's, unscreened. All electrons are taken to have one mean free path λ, which isn't calculated. Correlations that make electrons heavier are left out."], "values": {"plasma_frequency_eV": 4.71, "rms_fermi_velocity_1e5_m_per_s": 6.77, "resistivity_times_mean_free_path_1e-16_ohm_m2": 16.4, "lowest_plasma_frequency_eV": 3.71, "highest_plasma_frequency_eV": 5.13, "resistivity_times_mean_free_path_along_best_axis_1e-16_ohm_m2": 13.9, "resistivity_times_mean_free_path_along_worst_axis_1e-16_ohm_m2": 25.5}, "structure": {"cell": {"a": 4.378, "c": 9.947}, "sites": [["La", "2a", 0, 0, 0], ["Pt", "2a", 0, 0, 0.3508], ["Al", "2a", 0, 0, 0.5996], ["Si", "4b", 0, 0.5, 0.2429]], "relaxed_in": "r²SCAN", "starting_structure": "a calculated one from the Open Quantum Materials Database"}, "ground_state": {"method": "r²SCAN", "program": "dft", "energy_above_hull_meV_per_atom": 83, "magnetic_order": "none"}, "notes_on_the_results": {"notes": ["The plasma frequency is 5.13 eV in the ab plane and 3.71 along c, with a root mean square of 4.71. On their own k-mesh, these sums have 0.35 states per eV and atom at the Fermi level.", "The resistivity times λ is 13.9 × 10⁻¹⁶ Ω m² in the ab plane and 25.5 along c, with a harmonic mean of 16.4."]}, "run_times": {"this_property": ["r²SCAN single point with band energies, 3 runs (5 atoms, 512 k-points): from 11 s (bands at 89 k-points) to 25 s (bands at 320 k-points) on 4 vCPUs (AMD EPYC), summing to 54 s.", "BoltzTraP2, band interpolation and Boltzmann transport, 2 runs (5 atoms, 3 bands): 9 s (180 irreducible k-points) and 10 s (89 irreducible k-points) on 4 vCPUs (AMD EPYC).", "Together these used 4.9 vCPU-minutes."]}}